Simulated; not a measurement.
{"formula": "Pd5Sn2", "space_group": "Cccm", "property": "Mössbauer parameters", "of": {"nucleus": "119Sn"}, "method": {"name": "r²SCAN", "program": "dft", "known_error": "In our tests its isomer shifts missed 27 measured ones by 0.12 mm/s on average, and its splittings were typically a quarter off, and too large for tin(II)."}, "notes": ["The parameters are for atoms at rest. Velocities are for the γ ray of 23.87 keV. The splitting has the sign of eQVzz, for the excited level's tabulated quadrupole moment Q of −132 mb (Stone, IAEA, INDC(NDS)-0833, 2021).", "The isomer shift is against CaSnO₃ or SnO₂, from the density at the nucleus by a straight line that is fitted to the measured shifts of 27 sites. How well it ranks similar crystals hasn't been tested.", "Spin–orbit coupling is left out, which can move the gradients at and beside Sn. In our tests it moved some heavy elements' by next to nothing, and Bi's in Bi₂Se₃ by over half."], "structure": {"cell": {"a": 6.537, "b": 12.68, "c": 5.676}, "sites": [["Pd", "4a", 0, 0, 0.25], ["Pd", "8h", 0, 0.2283, 0.25], ["Pd", "8l", 0.1897, 0.3914, 0], ["Sn", "8l", 0.2179, 0.6109, 0]], "relaxed_in": "r²SCAN", "starting_structure": "a calculated one from the Alexandria database"}, "values": {"sites": {"Sn": {"isomer_shift_mm_per_s": 1.65, "quadrupole_splitting_mm_per_s": 0.78, "Vzz_1e21_V_per_m2": -9.16, "asymmetry": 0.38, "Vzz_axis": "at 26° to its shortest bond (to Pd)"}}}, "ground_state": {"method": "r²SCAN", "program": "dft", "energy_above_hull_meV_per_atom": 43, "magnetic_order": "none"}, "notes_on_the_results": {"notes": ["By Löwdin's projections, Sn's valence shell holds 1.40 s and 2.59 p electrons, of which the p orbital along the axis of Vzz holds 0.94 electrons, and the two across it 0.82 each on average. These counts move charge from anions to cations, so they compare only between sites with like neighbours, and to about 0.03 electron. In our tests an imbalance of under 0.2 electron followed the gradient poorly. In a few test crystals an s electron was worth about +3.6 mm/s of shift, and a p electron −0.4.", "The remaining notes are on the crystal's structure and ground state.", "Another structure of this formula, one from Alexandria in space group Ibam, lies 26 meV per atom below the crystal."]}, "run_times": {"this_property": ["r²SCAN single point with electric field gradients, 2 runs (14 atoms): 17 s (420 k-points) and 34 s (864 k-points) on 16 vCPUs (Intel Xeon).", "r²SCAN single point (14 atoms, 420 k-points): 19 s on 16 vCPUs (Intel Xeon).", "Together these used 19 vCPU-minutes."]}}